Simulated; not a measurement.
{"formula": "Y2ZnS4", "space_group": "Fd-3m", "property": "large polarons", "method": {"name": "r²SCAN, by Fröhlich's model and Feynman's solution of it, from the band masses, the Born charges and the vibrations at Γ", "program": "dft", "known_error": "In our tests on six simple semiconductors and halides, the electrons' coupling lay within 20% of the value that follows from measurements in five (listed by Devreese, arXiv:cond-mat/0004497) and was half of it in CuCl (whose measured phonon we took from memory), and holes, edges of d or f bands and compounds of Pb, Bi or Po weren't tested."}, "notes": ["Masses are in electron masses, at the polar phonons' energy from each band edge, and α is the Fröhlich coupling. The model leaves out short-range forces, which can trap a carrier whatever its α.", "The remaining notes are on the crystal's structure and ground state.", "A real form can lie above another if it is made at high pressure or temperature. DFT can also misrank two forms, as r²SCAN puts rutile above anatase, and hcp Co above bcc."], "caution": "Some of these results are doubtful; see the notes after them.", "values": {"electron_frohlich_coupling": 0.99, "electron_polaron_binding_meV": 39, "electron_polaron_mass_m_e": 0.32, "hole_frohlich_coupling": 1.81, "hole_polaron_binding_meV": 72, "hole_polaron_mass_m_e": 1.5, "mean_longitudinal_polar_phonon_meV": 39}, "structure": {"origin_choice": 2, "cell": {"a": 10.974}, "sites": [["Y", "16c", 0, 0, 0], ["Zn", "8b", 0.375, 0.375, 0.375], ["S", "32e", 0.2489, 0.2489, 0.2489]], "relaxed_in": "r²SCAN", "starting_structure": "a calculated one from the Materials Project"}, "ground_state": {"method": "r²SCAN", "program": "dft", "energy_above_hull_meV_per_atom": 59, "magnetic_order": "none"}, "notes_on_the_results": {"notes": ["ε∞ is 5.81 and ε₀ is 14.2, and 1/ε∞ − 1/ε₀, as a mean over directions, is 0.102. The longitudinal polar modes that screen most lie between 30 and 43 meV.", "Electrons, at Γ: the conductivity mass is 0.27, and α uses ⟨√m⟩² = 0.27. Summed over the polar modes, α is 0.99, and with a mean phonon of 39 meV the length √(ħ/2mω) is 19.2 Å. The polaron is bound by 39.0 meV, and its mass is 0.32.", "Holes, at Γ: the conductivity mass is 1.0, and α uses ⟨√m⟩² = 0.90, over 3 bands. Summed over the polar modes, α is 1.81, and with a mean phonon of 39 meV the length √(ħ/2mω) is 10.5 Å. The polaron is bound by 72.2 meV, and its mass is 1.5. The bands' mixing, which is left out, would make the polaron heavier. By direction and band, the masses run from about 0.24 to 2.3 or more, so one mass stands for them only roughly.", "With so narrow a calculated gap, ε∞ and a light band's mass can be far off, and the polarons' values with them.", "The remaining notes are on the crystal's structure and ground state.", "Another structure of this formula, one from the Materials Project in space group Pnma, lies 42 meV per atom below the crystal.", "At its size, the gap in r²SCAN is typically 20 to 40% too narrow, by our tests, and can be under half the real one."]}, "run_times": {"this_property": ["r²SCAN DFPT Γ-point phonons, permittivity and Born charges with their ground state (14 atoms, 4×4×4 k-mesh, further k-points of its own for the field's response): 42 s on 16 vCPUs (AMD EPYC).", "r²SCAN single point with band energies (14 atoms, 3×3×3 k-mesh, bands at 49 k-points): 23 s on 4 vCPUs (AMD EPYC).", "Together these used 13 vCPU-minutes."]}}